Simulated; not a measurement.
{"material": "amorphous SiO₂/largely crystalline HfO₂ with an oxide layer of Gd, at 10.9×10¹⁴ cations/cm²", "family": "thinner and thicker dipole layers between amorphous silica and largely crystalline hafnia", "design": {"dopant": "Gd", "codopant": null, "share": 50, "cations": 12}, "added_cations_1e14_per_cm2": {"Gd": 10.88}, "method": "Learned potentials made this structure. NEP89 quenched the two films, and PET-MAD relaxed them, and then, with every mass set to 25 u, melted the middle of the stack at 5000 K, held it at 3200 K for 4.5 ps, cooled it to 1400 K in 9 ps and then to 100 K, and relaxed it. r²SCAN in VASP at 420 eV (PAW, Γ point, dipole correction) then relaxed it for up to 12 steps, towards 0.12 eV/Å. Atoms tagged 0 stayed where the potentials put them, and those tagged 2 moved as one body. A threshold shift is the vacuum step of a blank, which is the same stack with a layer of HfO₂, less this stack's. The learned potential is poor for open 4f shells, so it melted Y in place of Gd, and only the DFT relaxation tells the two apart. There Gd is trivalent, with its 4f electrons held in the core, so their levels are left out of the gap. Our DFT code has no PAW file of Eu, Gd or Yb with 4f in the core, so VASP calculated these cells. The undoped ones are our DFT code's. The blank's layer has as many cations as this one. What HSE06 adds to the blank is taken from a blank with eight. No cell was tested for whether bonds still join the silica to the hafnia.", "check_against_measurements": "At this dose the method failed its check. With La, Al and Y, mean shifts from the blank were 0.37 V off, where predicting no shift gives 0.29, though the three came out in the measured order. From the stack with no layer, which wasn't the check's zero, they were 0.20 V off. The measured values were interpolated or scaled from other doses, and the other elements and quantities are unchecked at this one. Measured with Gd alone, in other stacks: about −0.35 V from a cap of unknown dose, though +0.11 V without the gate's silicon overlayer (Caraveo-Frescas et al., Applied Physics Letters, 2012).", "limits": "There is no silicon channel, gate metal or fixed charge, and the layer was put at the interface by hand. The potentials have no explicit long-range electrostatics. PET-MAD's energies favour large dipoles more than r²SCAN's do, so it probably exaggerates differences between layers. The slab's free faces can set its gap. The melt's height is fixed by an assumed volume for each oxide, which the added thickness mostly repeats.", "note": "This is one small glass. Its step scatters from glass to glass by 0.6 to 1.2 V, depending on the layer, so only the mean of many is a prediction. A state's shares are of its weight inside VASP's PAW spheres, and another division would give other shares.", "zero_of_the_shifts": "The blank only adds HfO₂ to HfO₂, which should shift nothing, yet its vacuum step lies 0.41 ± 0.05 V from that of the stack with no layer, for an unknown cause. So the zero of these shifts is unsure by about that much, and those from the blank were mostly more negative than the measured ones.", "threshold_shift_of_all_cells_V": {"mean": -0.701, "standard_error": 0.078, "cells": 128, "mean_from_the_stack_with_no_layer": -0.291}, "r2SCAN": {"vacuum_step_hafnia_less_silica_eV": -0.042, "slab_gap_eV": 2.209, "highest_filled_state_shares": {"Si": 0.0, "O": 0.87, "Hf": 0.02, "Gd": 0.11}, "lowest_empty_state_shares": {"Si": 0.35, "O": 0.64, "Hf": 0.0, "Gd": 0.0}, "threshold_shift_V": -1.482, "largest_force_left_eV_per_angstrom": 0.382, "dopants": {"Gd": {"effective_coordination_number": 4.92, "oxygen_bond_angstrom": 2.279, "share_of_its_oxygens_on_Si": 0.4, "share_of_its_oxygens_on_Hf": 0.37}}, "Si_O_Si_bridges": 42, "oxygens_on_one_Si": 11, "O_O_bonds": 0}, "structure_from_the_learned_potentials": {"cell_angstrom": [10.5, 10.5, 30.0], "elements": "Si O O O O O O O O O Si Si O Si O O O O O Si O O Si Si Si O O Si O O O O O Si Si Si Si O O O Si O Si O O Si O Si O O O O O O O Si Si O O Si O Si Si O O Si O O O O O Si Hf Hf O Hf Hf O O O Hf O Hf O O O O O O O O O O O Hf Hf O O O O O O O O O O O Hf O O O Hf O Hf Hf O Hf O O Hf O Hf Hf O O Hf O O Hf O O Hf Hf O Hf O O O Hf O Hf O O Hf O O O Gd O O O O O O Gd Gd O Gd O Gd O Gd Gd O Gd O O O O Gd Gd Gd Gd O", "tags": "010010000000111110100001100110100011110101010110101010110010011000011110111212122212222222211122112221121221121212111212122211122111212111121221111111111111111111111111111111", "positions_angstrom": [[1.001, 0.464, 6.12], [1.604, 7.93, 11.84], [0.733, 9.462, 5.493], [10.414, 1.648, 5.778], [5.457, 9.388, 19.185], [9.079, 9.995, 8.457], [3.467, 5.588, 7.332], [7.79, 6.24, 5.132], [2.524, 7.428, 5.506], [0.857, 7.606, 7.444], [3.625, 1.691, 6.583], [9.263, 5.832, 5.714], [8.76, 5.957, 14.2], [3.52, 1.207, 11.486], [8.37, 0.554, 11.782], [9.627, 2.76, 12.114], [7.894, 6.609, 11.446], [1.061, 4.887, 7.681], [9.296, 8.765, 12.652], [0.24, 6.236, 8.074], [2.949, 3.075, 7.07], [9.174, 3.035, 7.811], [0.988, 7.881, 5.842], [6.884, 5.845, 10.455], [4.899, 4.89, 12.675], [4.939, 6.402, 5.183], [7.831, 2.153, 5.754], [1.519, 9.443, 11.318], [0.018, 6.419, 9.632], [4.55, 7.909, 7.264], [2.518, 2.487, 11.455], [6.599, 3.22, 7.811], [0.977, 0.293, 7.725], [2.572, 4.368, 7.944], [9.063, 1.794, 11.01], [0.003, 0.043, 9.002], [2.346, 4.134, 11.128], [7.539, 9.15, 10.338], [10.41, 6.859, 5.122], [4.143, 1.112, 12.948], [3.802, 6.824, 6.299], [7.88, 2.336, 10.006], [9.294, 2.764, 6.188], [7.742, 4.842, 9.474], [5.089, 1.95, 5.916], [7.918, 9.52, 11.909], [2.766, 4.161, 9.535], [7.906, 3.385, 8.788], [2.91, 10.282, 11.016], [3.947, 0.714, 7.817], [6.735, 9.157, 12.884], [9.305, 6.053, 7.338], [0.67, 9.426, 9.949], [6.349, 5.993, 7.294], [3.434, 5.009, 11.975], [4.147, 2.252, 14.174], [7.565, 9.588, 8.787], [6.233, 4.165, 5.357], [0.921, 8.598, 14.445], [6.339, 5.727, 5.687], [6.504, 0.295, 8.562], [5.089, 0.867, 8.912], [10.422, 9.574, 13.666], [2.498, 0.951, 5.672], [7.126, 8.416, 7.768], [6.422, 2.822, 6.224], [9.533, 4.225, 5.462], [0.968, 4.677, 11.682], [5.916, 6.887, 9.57], [4.977, 3.52, 13.532], [4.742, 1.407, 10.327], [5.906, 7.376, 7.999], [1.938, 2.79, 20.678], [8.876, 2.746, 20.709], [0.117, 1.637, 20.891], [8.876, 7.056, 24.45], [5.377, 8.052, 20.686], [1.872, 8.31, 22.865], [3.63, 9.505, 21.127], [1.875, 0.335, 23.06], [3.625, 9.722, 23.349], [5.374, 8.31, 22.867], [7.146, 5.458, 19.467], [0.128, 5.906, 24.873], [3.624, 3.099, 24.82], [8.875, 5.583, 23.063], [0.125, 8.346, 24.822], [5.373, 3.059, 22.864], [7.121, 3.098, 24.819], [7.124, 8.348, 24.825], [3.626, 0.659, 24.874], [1.83, 9.293, 19.148], [3.642, 4.236, 21.16], [7.691, 3.018, 16.428], [3.625, 4.471, 23.349], [0.125, 9.721, 23.351], [2.014, 4.095, 19.066], [7.522, 5.89, 17.5], [0.125, 3.098, 24.818], [7.124, 0.659, 24.878], [1.875, 3.061, 22.864], [9.149, 6.659, 19.574], [8.789, 4.082, 19.229], [3.626, 5.908, 24.876], [3.661, 6.988, 20.973], [8.874, 8.31, 22.867], [5.377, 0.334, 23.059], [0.177, 0.207, 19.322], [5.362, 1.455, 18.902], [5.374, 5.585, 23.06], [2.975, 6.804, 17.838], [7.124, 9.721, 23.353], [0.21, 4.984, 17.322], [1.876, 7.055, 24.447], [5.392, 2.832, 20.723], [8.711, 9.323, 19.174], [7.095, 0.21, 19.305], [8.874, 0.334, 23.064], [7.118, 9.491, 21.191], [5.375, 1.806, 24.447], [5.345, 6.587, 19.138], [8.875, 1.806, 24.449], [5.374, 7.056, 24.449], [7.123, 5.909, 24.873], [3.698, 1.7, 20.854], [3.627, 0.195, 19.277], [7.106, 1.656, 20.808], [0.125, 0.658, 24.874], [1.876, 1.808, 24.447], [1.443, 6.489, 20.009], [0.096, 9.215, 21.141], [1.979, 8.199, 20.804], [7.123, 4.472, 23.349], [0.144, 4.174, 21.133], [0.126, 4.471, 23.348], [0.212, 0.069, 17.349], [7.136, 4.196, 21.245], [10.154, 7.774, 16.837], [8.724, 8.171, 20.811], [1.878, 5.586, 23.057], [0.067, 5.207, 19.261], [3.621, 8.349, 24.819], [8.874, 3.06, 22.865], [3.457, 5.649, 19.448], [2.478, 5.799, 15.155], [2.61, 2.63, 14.522], [4.969, 1.574, 15.383], [10.119, 6.416, 11.68], [5.054, 6.189, 13.642], [3.562, 10.256, 17.343], [1.897, 1.36, 19.165], [8.906, 1.383, 18.968], [10.418, 3.009, 15.47], [5.947, 4.917, 11.431], [1.982, 4.106, 16.354], [9.084, 1.291, 16.514], [7.213, 10.474, 17.173], [5.205, 9.874, 16.049], [4.173, 4.334, 16.792], [4.522, 6.465, 16.357], [7.072, 6.94, 20.946], [2.725, 7.284, 13.755], [1.605, 8.652, 16.855], [6.426, 7.921, 15.799], [0.525, 2.174, 13.635], [5.605, 4.062, 19.147], [10.251, 1.322, 9.957], [0.845, 10.397, 12.502], [9.827, 0.334, 14.482], [8.219, 8.04, 17.321], [8.947, 4.792, 16.038], [7.099, 7.179, 13.781], [5.702, 2.874, 17.17], [3.66, 8.35, 15.358]]}, "structure_after_r2SCAN": {"cell_angstrom": [10.5, 10.5, 30.0], "elements": "Si O O O O O O O O O Si Si O Si O O O O O Si O O Si Si Si O O Si O O O O O Si Si Si Si O O O Si O Si O O Si O Si O O O O O O O Si Si O O Si O Si Si O O Si O O O O O Si Hf Hf O Hf Hf O O O Hf O Hf O O O O O O O O O O O Hf Hf O O O O O O O O O O O Hf O O O Hf O Hf Hf O Hf O O Hf O Hf Hf O O Hf O O Hf O O Hf Hf O Hf O O O Hf O Hf O O Hf O O O Gd O O O O O O Gd Gd O Gd O Gd O Gd Gd O Gd O O O O Gd Gd Gd Gd O", "tags": "010010000000111110100001100110100011110101010110101010110010011000011110111212122212222222211122112221121221121212111212122211122111212111121221111111111111111111111111111111", "positions_angstrom": [[1.001, 0.464, 6.12], [1.989, 7.837, 11.556], [0.733, 9.462, 5.493], [10.414, 1.648, 5.778], [5.858, 9.134, 18.795], [9.079, 9.995, 8.457], [3.467, 5.588, 7.332], [7.79, 6.24, 5.132], [2.524, 7.428, 5.506], [0.857, 7.606, 7.444], [3.625, 1.691, 6.583], [9.263, 5.832, 5.714], [9.088, 5.838, 13.791], [3.622, 1.117, 11.329], [8.45, 0.555, 11.775], [9.644, 2.829, 12.032], [8.013, 6.64, 11.314], [1.061, 4.887, 7.681], [9.504, 8.75, 12.462], [0.24, 6.236, 8.074], [2.949, 3.075, 7.07], [9.174, 3.035, 7.811], [0.988, 7.881, 5.842], [7.001, 5.86, 10.357], [5.131, 4.676, 12.532], [4.939, 6.402, 5.183], [7.831, 2.153, 5.754], [1.765, 9.328, 11.06], [0.068, 6.34, 9.637], [4.55, 7.909, 7.264], [2.616, 2.394, 11.398], [6.599, 3.22, 7.811], [0.977, 0.293, 7.725], [2.572, 4.368, 7.944], [9.081, 1.811, 10.984], [0.013, 0.012, 8.996], [2.494, 4.051, 11.101], [7.543, 9.168, 10.339], [10.41, 6.859, 5.122], [4.232, 0.829, 12.768], [3.802, 6.824, 6.299], [7.881, 2.333, 9.993], [9.294, 2.764, 6.188], [7.834, 4.879, 9.359], [5.089, 1.95, 5.916], [8.064, 9.508, 11.877], [2.835, 4.128, 9.509], [7.906, 3.385, 8.788], [3.084, 10.256, 10.62], [3.947, 0.714, 7.817], [6.941, 9.123, 12.924], [9.305, 6.053, 7.338], [0.723, 9.346, 9.834], [6.349, 5.993, 7.294], [3.642, 4.895, 11.896], [4.394, 2.025, 13.937], [7.565, 9.588, 8.787], [6.233, 4.165, 5.357], [1.198, 8.454, 14.134], [6.339, 5.727, 5.687], [6.504, 0.295, 8.562], [5.102, 0.88, 8.886], [10.726, 9.496, 13.418], [2.498, 0.951, 5.672], [7.126, 8.416, 7.768], [6.422, 2.822, 6.224], [9.533, 4.225, 5.462], [1.142, 4.523, 11.757], [5.943, 6.882, 9.561], [5.24, 3.205, 13.163], [4.83, 1.557, 10.26], [5.906, 7.376, 7.999], [2.291, 2.493, 20.321], [9.253, 2.488, 20.351], [0.488, 1.364, 20.536], [9.257, 6.769, 24.06], [5.74, 7.816, 20.299], [2.254, 8.024, 22.475], [4.017, 9.241, 20.732], [2.257, 0.049, 22.67], [4.006, 9.436, 22.959], [5.756, 8.024, 22.477], [7.48, 5.191, 19.109], [0.509, 5.62, 24.483], [4.006, 2.813, 24.43], [9.256, 5.297, 22.674], [0.506, 8.059, 24.432], [5.755, 2.773, 22.474], [7.502, 2.812, 24.43], [7.506, 8.062, 24.435], [4.008, 0.372, 24.484], [2.198, 9.006, 18.782], [4.016, 3.964, 20.805], [8.094, 2.888, 16.026], [4.006, 4.184, 22.959], [0.506, 9.434, 22.962], [2.376, 3.823, 18.745], [7.776, 5.647, 17.145], [0.507, 2.811, 24.428], [7.505, 0.372, 24.488], [2.257, 2.774, 22.474], [9.529, 6.464, 19.157], [9.135, 3.863, 18.902], [4.007, 5.622, 24.486], [4.037, 6.75, 20.624], [9.255, 8.024, 22.477], [5.758, 0.048, 22.67], [0.547, -0.091, 18.992], [5.726, 1.215, 18.592], [5.755, 5.298, 22.671], [3.234, 6.372, 17.517], [7.506, 9.434, 22.964], [0.557, 4.76, 17.092], [2.258, 6.769, 24.057], [5.749, 2.564, 20.359], [9.095, 9.127, 18.858], [7.455, -0.007, 18.97], [9.255, 0.048, 22.675], [7.482, 9.224, 20.822], [5.757, 1.519, 24.058], [5.644, 6.344, 18.73], [9.256, 1.52, 24.059], [5.756, 6.769, 24.06], [7.505, 5.623, 24.484], [4.051, 1.444, 20.489], [3.993, -0.052, 18.912], [7.481, 1.417, 20.454], [0.507, 0.372, 24.484], [2.257, 1.521, 24.057], [1.796, 6.216, 19.745], [0.474, 8.952, 20.764], [2.362, 7.944, 20.446], [7.505, 4.185, 22.959], [0.506, 3.885, 20.783], [0.507, 4.185, 22.958], [0.517, -0.323, 17.037], [7.492, 3.944, 20.87], [10.382, 7.398, 16.285], [9.091, 7.929, 20.443], [2.259, 5.299, 22.667], [0.418, 4.968, 18.988], [4.002, 8.063, 24.429], [9.255, 2.773, 22.475], [3.786, 5.372, 19.185], [2.474, 5.644, 14.808], [2.9, 2.482, 14.302], [5.292, 1.373, 15.082], [10.278, 6.322, 11.784], [5.348, 5.89, 13.587], [3.911, 10.042, 17.005], [2.251, 1.074, 18.812], [9.292, 1.159, 18.644], [10.799, 2.88, 15.252], [6.133, 4.836, 11.277], [2.374, 3.958, 16.117], [9.458, 1.131, 16.245], [7.562, 10.358, 16.863], [5.566, 9.689, 15.693], [4.639, 4.13, 16.275], [5.059, 6.283, 16.266], [7.434, 6.705, 20.498], [3.094, 7.084, 13.484], [1.897, 8.261, 16.511], [6.804, 7.759, 15.582], [0.791, 2.167, 13.335], [5.933, 3.832, 18.804], [10.276, 1.291, 9.951], [1.153, 10.299, 12.26], [10.14, 0.257, 14.217], [8.562, 7.829, 17.037], [9.385, 4.68, 15.714], [7.323, 7.031, 13.569], [6.126, 2.666, 16.799], [4.036, 8.062, 15.156]]}, "run_times": ["melt and quench of 2 cells with the learned potential PET-MAD, 64 runs (174 atoms): 2,160 to 6,438 s each on 4 vCPUs (AMD EPYC, Intel Xeon).", "r²SCAN relaxation in VASP, 128 runs (174 atoms): 1,332 to 7,507 s each on 16 vCPUs (AMD EPYC, Intel Xeon).", "HSE06 single point in VASP, 4 runs (174 atoms): 1,498 to 1,744 s each on 16 vCPUs (AMD EPYC)."]}